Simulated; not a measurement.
{"formula": "C10H4Cl8N2Zn", "space_group": "P4_2nm", "property": "Bader charges", "method": {"name": "r²SCAN+rVV10, with Bader's analysis of the density", "program": "our DFT code", "known_error": "In our tests on over 100 crystals, our DFT code's and VASP's mean charges of an element differed by 0.01 e in the median, and by about 0.3 e at most, in perchlorates, where our DFT code's match a calculation with all the electrons."}, "notes": ["Sites are numbered by element in the order of the structure's list, and are given only where an element's atoms differ by 0.05 e or more.", "A Bader charge is not an oxidation state: in a salt it's usually smaller, and in an alloy it also counts how the atoms share the space.", "Our own script averages the atoms' charges, and gives any maximum of the density on a bond between two like atoms of a non-metal or metalloid to those atoms.", "The remaining notes are on the crystal's structure and ground state.", "In a crystal of molecules, the gap in r²SCAN+rVV10 was typically 35 to 45% narrower than by G₀W₀ in our tests."], "structure": {"cell": {"a": 12.346, "c": 5.228}, "sites": [["Zn", "2a", 0, 0, 0.0014], ["C", "4c", 0.2004, 0.2004, 0.3691], ["C", "8d", 0.054, 0.1865, 0.6705], ["C", "8d", 0.1053, 0.2423, 0.4753], ["N", "4c", 0.0934, 0.0934, 0.7619], ["H", "8d", 0.0208, 0.7838, 0.7532], ["Cl", "4c", 0.2616, 0.2616, 0.1162], ["Cl", "4c", 0.3857, 0.3857, 0.6801], ["Cl", "8d", 0.0484, 0.3588, 0.3598]], "relaxed_in": "r²SCAN+rVV10", "starting_structure": "a measured one from the Crystallography Open Database"}, "values": {"mean_charges_e": {"Zn": 1.19, "C": 0.33, "N": -1.36, "H": 0.14, "Cl": -0.29}, "charges_of_unlike_sites_e": {"C1": 0.15, "C2": 0.61, "C3": 0.14, "Cl1": -0.14, "Cl2": -0.67, "Cl3": -0.18}, "mean_basin_volumes_Å3": {"Zn": 12.2, "C": 9.3, "N": 13.6, "H": 5.6, "Cl": 30.1}}, "ground_state": {"method": "r²SCAN+rVV10", "program": "our DFT code", "energy_above_hull_meV_per_atom": 176, "magnetic_order": "none"}, "run_times": {"this_property": ["Our DFT code, r²SCAN+rVV10 single point with Bader charges (50 atoms, 63 k-points): 29 s on 16 vCPUs (Intel Xeon)."]}}